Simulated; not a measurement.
{"formula": "TaON", "space_group": "P2_1/c", "property": "quasiparticle band gap", "method": {"name": "G₀W₀ from r²SCAN, without phonons or spin–orbit coupling, but for the values that name the coupling", "program": "our DFT code", "known_error": "In our tests on 47 oxides of early transition metals, G₀W₀ from r²SCAN was nearly always too wide: by 0.3 eV on average against ten band gaps, and by 1.2 against 37 edges of absorption. With Ti, V or Cr that is probably partly because our basis is incomplete."}, "notes": ["For the gap with spin–orbit coupling, each band edge is moved as the coupling moves it in r²SCAN.", "Our DFT code gives the quasiparticle levels, and our own scripts extrapolate them in plane waves and k-points and interpolate them onto a denser mesh of k-points.", "Coordinates of k are in the reciprocal axes of the conventional cell."], "caution": "The crystal's structure or ground state is in some doubt; see the notes after the results.", "structure": {"cell": {"a": 4.971, "b": 5.035, "c": 5.186, "beta": 99.63}, "sites": [["Ta", "4e", 0.2069, 0.0453, 0.2839], ["O", "4e", 0.4378, 0.1742, 0.653], ["N", "4e", 0.0558, 0.744, 0.5211]], "relaxed_in": "r²SCAN", "starting_structure": "a measured one from the Crystallography Open Database"}, "values": {"band_gap_eV": 3.04, "gap_type": "indirect", "valence_top_at": "near k = (0, 0.29, 0)", "conduction_bottom_at": "zone-boundary point k = (0.5, 0, 0)", "least_direct_gap_eV": 3.24, "least_direct_gap_at": "zone-boundary point k = (0.5, 0, 0)", "numerical_error_eV": 0.08, "quasiparticle_weight_at_valence_top": 0.77, "quasiparticle_weight_at_conduction_bottom": 0.8, "gap_between_the_same_states_in_r²SCAN_eV": 2.34, "gap_between_the_same_states_with_bare_exchange_eV": 10.6, "band_gap_with_spin_orbit_eV": 3.04, "valence_top_with_spin_orbit_at": "Γ", "least_direct_gap_with_spin_orbit_eV": 3.21}, "measured": ["Measured: band gap 2.5 eV.", "Measured: band gap 2.5 eV (approximate value).", "Measured: smallest direct gap 2.67 eV (powder, optical)."], "ground_state": {"method": "r²SCAN", "program": "our DFT code", "energy_above_hull_meV_per_atom": 0, "band_gap_eV": 2.34, "band_gap_with_spin_orbit_eV": 2.33, "magnetic_order": "none"}, "notes_on_the_results": {"notes": ["On 54 k-points, with the screening and the empty bands cut off at 100 eV, G₀W₀'s gap is an unconverged 2.72 eV. Extrapolating the mesh, from 32 and 54 points, changes that by −0.03 eV. Extrapolating the basis, by runs with harder PAW files and cutoffs of up to 260 eV on a coarser mesh, and by a remainder that is fitted to higher cutoffs in small cells, changes it by +0.35 eV. The numerical error is about ±0.08 eV, mostly from the basis.", "Spin–orbit coupling changes r²SCAN's gap by under 0.02 eV.", "The remaining notes are on the crystal's structure and ground state.", "Only estimates put some other structures of this formula higher, so one may still be lower. They rest partly on a stored DFT result in ABINIT's r²SCAN, shifted by a fit to the scale of our DFT code's r²SCAN, and partly on a structure that a learned potential relaxed, and DFT didn't."]}, "run_times": {"this_property": ["Our DFT code, G₀W₀@r²SCAN quasiparticle energies with their ground state, 5 runs (12 atoms): from 24 s (4 k-points, 339 bands, 100 eV screening cutoff) to 8.1 min (4 k-points, 1,294 bands, 260 eV screening cutoff) on 4 vCPUs (AMD EPYC), summing to 17 min.", "Our DFT code, G₀W₀@r²SCAN quasiparticle energies with their ground state (12 atoms, 54 k-points, 339 bands, 100 eV screening cutoff): 9.2 min on 16 vCPUs (AMD EPYC).", "Our DFT code, r²SCAN single point with band energies, 2 runs (12 atoms, 80 k-points): 5 s (bands at 1 k-point) and 7 s (bands at 26 k-points) on 4 vCPUs (AMD EPYC).", "Our DFT code, r²SCAN+SOC single point with band energies (12 atoms, 80 k-points, with a search for the band edges): 2.0 min on 16 vCPUs (Intel Xeon).", "Together these used 4.1 vCPU-hours."]}}